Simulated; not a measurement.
{"formula": "C26H6F10N2", "space_group": "P-1", "property": "refractive index and optical absorption", "method": {"name": "r²SCAN+rVV10 by independent particles, moved to HSE06's gap, without excitons, local fields, phonons or spin–orbit coupling", "program": "dft", "known_error": "In our tests on three crystals of molecules or rare-gas atoms the refractive index was 6 to 9% too high, partly because their relaxed cells are denser than the measured ones."}, "notes": ["Local fields, which are strong in a molecule or a molecular ion, would lower the index most along its bonds, and can halve the birefringence.", "The onsets rest on HSE06's gap, which is too narrow in such crystals, and leave out excitons, which lower a real edge and so take back much of that error, or reverse it. In our two tests, that gap lay 0.3 and 0.4 eV above the measured edge of absorption.", "Coordinates of k are in the reciprocal axes of the conventional cell.", "The remaining notes are on the crystal's structure and ground state.", "In a crystal of molecules, the gap in r²SCAN+rVV10 was typically 35 to 45% narrower than by G₀W₀ in our tests."], "structure": {"cell": {"a": 5.788, "b": 7.797, "c": 11.009, "alpha": 87.58, "beta": 84.27, "gamma": 91.5}, "sites": [["C", "2i", 0.0018, 0.4201, 0.3413], ["C", "2i", 0.0206, 0.7786, 0.0756], ["C", "2i", 0.0288, 0.2603, 0.0426], ["C", "2i", 0.0701, 0.4468, 0.457], ["C", "2i", 0.0799, 0.2904, 0.1437], ["C", "2i", 0.0907, 0.0886, 0.732], ["C", "2i", 0.11, 0.8547, 0.3138], ["C", "2i", 0.1324, 0.1255, 0.8495], ["C", "2i", 0.1418, 0.3222, 0.2617], ["C", "2i", 0.2227, 0.7242, 0.1242], ["C", "2i", 0.2663, 0.7604, 0.2418], ["C", "2i", 0.3452, 0.256, 0.3021], ["C", "2i", 0.3937, 0.287, 0.4203], ["H", "2i", 0.1561, 0.5245, 0.6854], ["H", "2i", 0.4599, 0.1815, 0.2427], ["H", "2i", 0.4525, 0.7649, 0.5448], ["N", "2i", 0.2606, 0.3792, 0.4968], ["F", "2i", 0.1522, 0.8888, 0.4265], ["F", "2i", 0.2403, -0.0019, 0.6631], ["F", "2i", 0.3233, 0.0655, 0.8926], ["F", "2i", 0.3755, 0.6341, 0.0575], ["F", "2i", 0.4544, 0.7022, 0.2882]], "relaxed_in": "r²SCAN+rVV10", "starting_structure": "a measured one from the Crystallography Open Database"}, "values": {"refractive_index_at_long_wavelengths": 1.87, "electronic_permittivity": 3.63, "refractive_index_at_589_nm": 1.98, "refractive_index_at_589_nm_by_polarisation": {"at 38° from b": 1.46, "at 32° from a": 1.97, "at 16° from c": 2.52}, "birefringence_at_long_wavelengths": 0.851, "birefringence_at_589_nm": 1.065, "abbe_number": 9.5, "onset_of_direct_absorption_at_1_per_μm_eV": 3.53, "onset_above_band_gap_eV": 0.05, "onset_of_direct_absorption_at_10_per_μm_eV": 3.61, "direct_absorption_at_589_nm_per_μm": 0, "efficiency_of_an_ideal_solar_cell_0.5_μm_thick_by_direct_absorption_percent": 1.1}, "ground_state": {"method": "r²SCAN+rVV10", "program": "dft", "energy_above_hull_meV_per_atom": 418, "magnetic_order": "none"}, "notes_on_the_results": {"notes": ["Every transition is moved up by 0.68 eV, which makes the least direct gap 3.53 eV, as in HSE06. The band gap in HSE06 is 3.48 eV, and without phonons nothing is absorbed between the two.", "The transition across r²SCAN+rVV10's least direct gap, at a point near k = (0.02, 0.07, 0.27), is weak: its Kane energy 2|p|²/m is 0.11 eV, as a mean over polarisations. The first transition at that point whose mean Kane energy is 1 eV or more lies 0.25 eV higher. But absorption is strong just above that gap, so the transition across the least direct gap doesn't describe the edge.", "Some polarisation reaches 1 per μm at 3.53 eV, and at 3.66 eV all of them do, a spread of 0.13 eV. The first polarisation lies at 16° from c and the last at 38° from b, 89° apart.", "Up to 11 eV, the mean ε₂, smoothed by 0.1 eV, has peaks of 10 at 3.8 eV, 2.7 at 5.5 eV, 1.3 at 7.1 eV and 3.7 at 7.8 eV.", "The mean indices, the absorption, its onsets and the efficiency are from n and k averaged over the three principal polarisations, whose permittivities are the eigenvalues of the complex tensor. The electronic permittivity is the mean of those eigenvalues in the static limit, and so needn't be the mean index squared."]}, "run_times": {"this_property": ["HSE06 single point with band energies (44 atoms, 20 k-points, bands at 10 k-points): 25 s on 32 vCPUs (AMD EPYC).", "r²SCAN+rVV10 single point with independent-particle optics (44 atoms, 36 k-points, 209 bands, k·p interpolation between the k-points): 35 s on 16 vCPUs (AMD EPYC).", "r²SCAN+rVV10 single point with independent-particle optics (44 atoms, 36 k-points, 1 k-point for the optics, 64 empty bands): 23 s on 16 vCPUs (AMD EPYC).", "Together these used 29 vCPU-minutes."]}}